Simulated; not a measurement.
{"formula": "InSbS3", "space_group": "Pnma", "property": "a calculation that gave no result", "of": {"calculation": "a search for hops corrected in HSE06", "settings": {"ion": "S", "by": "vacancy", "directions": 1}}, "method": {"name": "a search for hops corrected in HSE06, for the crystal as relaxed in r²SCAN+rVV10", "program": "dft"}, "notes": ["The remaining notes are on the crystal's structure and ground state.", "The gap in r²SCAN+rVV10 is typically 20 to 30% too narrow, by our tests."], "caution": "The crystal's structure or ground state is in some doubt; see the notes after the results.", "structure": {"cell": {"a": 9.325, "b": 3.824, "c": 13.277}, "sites": [["In", "4c", 0.1526, 0.25, 0.0438], ["Sb", "4c", 0.0268, 0.25, 0.6505], ["S", "4c", 0.001, 0.25, 0.8833], ["S", "4c", 0.1587, 0.25, 0.484], ["S", "4c", 0.3094, 0.25, 0.2082]], "relaxed_in": "r²SCAN+rVV10", "starting_structure": "a calculated one from the Materials Project"}, "ground_state": {"method": "r²SCAN+rVV10", "program": "dft", "energy_above_hull_meV_per_atom": 0, "magnetic_order": "none"}, "notes_on_the_results": {"notes": ["No barrier is given for S by vacancies, since HSE06's saddle wasn't reached in 10 steps. The search ran in the learned potential PET-MAD, in a supercell of 80 atoms that repeats every 12.1 Å, with the crystal's lattice held. The vacancy is made by removing S²⁻, against a uniform background charge. The lattice is r²SCAN+rVV10's, and HSE06's own could give another barrier. Nothing is added to HSE06 for the dispersion forces that the ground state's method has. r²SCAN+rVV10 by the DFT code ran first, and put the saddle that seems to limit the path at 0.92 eV, with no correction for the cell's size. That isn't HSE06's value. As the potential relaxes it in this supercell, without DFT, the vacancy is lowest at S2. It is 0.02 eV higher at S1 and 0.10 eV higher at S3. In HSE06, S1 is the lowest, and S2 is 0.05 eV higher and S3 is 0.24 eV higher. Energies are counted from the vacancy's lowest form, and the potential's values, in the same supercell, are in brackets. Those come from structures that the potential relaxed and DFT didn't. The vacancy's hops calculated in HSE06 are one from S2 to S3, of 3.55 Å, with its saddle at 0.88 eV (0.85); one from S1 to S3, of 3.68 Å, at 1.10 eV (1.10); one from S1 to S3, of 3.49 Å, at 1.12 eV (1.08). DFT's steps broke off before they had settled the saddle at 1.10 eV, so that energy is only the last step's, and is no result. The potential's own energies, on structures that it relaxed and DFT didn't, give 0.85 eV in this supercell. Taken as they stand, DFT's give a path along b at 0.88 eV. That figure comes from a run that broke down, so it is no result. In the supercell the potential has 1.10 eV for the saddle that limits its own easiest path, and on the same structures, with no atom moved, a second potential, PET-OMat, has 0.77 eV.", "The remaining notes are on the crystal's structure and ground state.", "Learned potentials relaxed some other structures of this formula and put them higher, and DFT didn't calculate them, so one may still be lower."]}, "run_times": {"this_calculation": ["HSE06 single point, 24 runs: from 23 s (20 atoms, 12 k-points) to 2.6 min (79 atoms, 1 k-point, charged cell) on 16 vCPUs, summing to 47 min.", "r²SCAN+rVV10 single point (20 atoms, 12 k-points): 11 s on 4 vCPUs (AMD EPYC).", "r²SCAN+rVV10 single point, 21 runs (79 atoms, 1 k-point, charged cell): 10 to 16 s each on 16 vCPUs (AMD EPYC), summing to 4.5 min.", "The learned potential PET-MAD, relaxations and nudged elastic bands for a vacancy's hops (79 atoms, at least 9 paths, minima and saddles relaxed again with 319 atoms): 7.2 min on 16 vCPUs (AMD EPYC).", "The learned potential PET-MAD, finite-difference Hessian to precondition DFT's steps, 6 runs (79 atoms): 48 to 57 s each on 4 vCPUs, summing to 5.1 min.", "Together these used 16 vCPU-hours."]}}